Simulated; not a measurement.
{"formula": "La2Ni3Zn", "space_group": "Fmmm", "property": "plasma frequency and Fermi velocity", "method": {"name": "r²SCAN", "program": "The DFT code and BoltzTraP2 26.3.1", "known_error": "In our tests on 28 metals, its plasma frequencies missed the measured ones by 13% in the median and were mostly too high, most of all in the magnets Fe and FeSn, at 1.7 and 2.6 times the measured."}, "notes": ["BoltzTraP2 interpolated the bands from 1024 irreducible k-points. The sums over the Fermi surface are at 300 K, without spin–orbit coupling. The plasma frequency is Drude's, unscreened. All electrons are taken to have one mean free path λ, which isn't calculated. Correlations that make electrons heavier are left out."], "caution": "The crystal's structure or ground state is in some doubt; see the notes after the results.", "values": {"plasma_frequency_eV": 3.23, "rms_fermi_velocity_1e5_m_per_s": 2.93, "resistivity_times_mean_free_path_1e-16_ohm_m2": 15.9, "lowest_plasma_frequency_eV": 3.12, "highest_plasma_frequency_eV": 3.28, "resistivity_times_mean_free_path_along_best_axis_1e-16_ohm_m2": 14.5, "resistivity_times_mean_free_path_along_worst_axis_1e-16_ohm_m2": 17.0}, "structure": {"cell": {"a": 8.043, "b": 8.304, "c": 14.357}, "sites": [["La", "8f", 0.25, 0.25, 0.25], ["La", "8g", 0.2454, 0, 0], ["Ni", "8i", 0, 0, 0.1648], ["Ni", "16m", 0, 0.2465, 0.0821], ["Zn", "8i", 0, 0, 0.3341]], "relaxed_in": "r²SCAN", "starting_structure": "a calculated one from the Alexandria database"}, "ground_state": {"method": "r²SCAN", "program": "dft", "energy_above_hull_meV_per_atom": 49, "magnetic_order": "none", "kind_of_order_is_decided_in_this_method": false}, "notes_on_the_results": {"notes": ["The plasma frequency is 3.28 eV along b, 3.27 along a and 3.12 along c, with a root mean square of 3.23. On their own k-mesh, these sums have 0.93 states per eV and atom at the Fermi level.", "The resistivity times λ is 14.5 × 10⁻¹⁶ Ω m² along b, 16.6 along a and 17.0 along c, with a harmonic mean of 15.9.", "The remaining notes are on the crystal's structure and ground state.", "The magnetic order is undecided, since the lowest states are too close to rank with confidence."]}, "run_times": {"this_property": ["r²SCAN single point with band energies, 8 runs (12 atoms, 192 k-points): from 12 s (bands at 62 k-points) to 38 s (bands at 381 k-points) on 16 vCPUs (AMD EPYC), summing to 4.0 min.", "BoltzTraP2, band interpolation and Boltzmann transport, 4 runs (12 atoms, 7 bands): from 3 s (62 irreducible k-points) to 10 s (1,024 irreducible k-points) on 4 vCPUs (AMD EPYC), summing to 21 s.", "Together these used 65 vCPU-minutes."]}}